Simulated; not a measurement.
{"series": "Guests in IrSi, on the Si site", "what_changes": "the guest", "about": "These values are gathered from the members' own records, and the series may have further members that aren't given here. A pair of members is compared in the methods that have both. The methods disagree on it if two put it in opposite orders, each by more than any stated margin, and it's otherwise too close to tell if one is within that margin. Signs are counted likewise. A percentage is null where the mean size is within the margin. Agreement between methods doesn't show that they're right.", "quantities": [{"quantity": "the solution energy from the guest's element, with the replaced atom going to its own pure element, in eV", "methods_and_checks": ["Calculated in the DFT code at 0 K, at r²SCAN's structures, which began from a learned potential's search. The other methods are single points. These solution energies haven't been checked against measurements."], "members": [{"member": "Li", "r²SCAN": 1.91, "PBEsol": 1.99, "RPBE": 1.8, "optB86b-vdW": 1.86}, {"member": "Be", "r²SCAN": 1.22, "PBEsol": 1.22, "RPBE": 1.12, "optB86b-vdW": 1.14}, {"member": "Na", "note": "Its own record lists a doubt.", "r²SCAN": 3.6, "PBEsol": 3.85, "RPBE": 3.61, "optB86b-vdW": 3.51}, {"member": "Mg", "r²SCAN": 1.53, "PBEsol": 1.68, "RPBE": 1.49, "optB86b-vdW": 1.44}, {"member": "Al", "r²SCAN": 0.2, "PBEsol": 0.35, "RPBE": 0.2, "optB86b-vdW": 0.17}, {"member": "K", "note": "Its own record lists a doubt.", "r²SCAN": 6.1, "PBEsol": 6.2, "RPBE": 6.14, "optB86b-vdW": 5.66}, {"member": "Ca", "note": "Its own record lists a doubt.", "r²SCAN": 2.75, "PBEsol": 2.85, "RPBE": 2.75, "optB86b-vdW": 2.42}, {"member": "Ti", "r²SCAN": 0.38, "PBEsol": 0.67, "RPBE": 0.43, "optB86b-vdW": 0.35}, {"member": "V", "r²SCAN": 1.29, "PBEsol": 1.61, "RPBE": 1.24, "optB86b-vdW": 1.25}, {"member": "Cr", "r²SCAN": 2.41, "PBEsol": 2.81, "RPBE": 2.32, "optB86b-vdW": 2.45}, {"member": "Mn", "r²SCAN": 1.81, "PBEsol": 2.57, "RPBE": 2.02, "optB86b-vdW": 2.24}, {"member": "Fe", "r²SCAN": 2.36, "PBEsol": 2.8, "RPBE": 2.37, "optB86b-vdW": 2.52}, {"member": "Co", "r²SCAN": 2.77, "PBEsol": 3.13, "RPBE": 2.78, "optB86b-vdW": 2.92}, {"member": "Ni", "r²SCAN": 2.72, "PBEsol": 2.83, "RPBE": 2.6, "optB86b-vdW": 2.66}, {"member": "Cu", "r²SCAN": 2.65, "PBEsol": 2.63, "RPBE": 2.49, "optB86b-vdW": 2.52}, {"member": "Zn", "r²SCAN": 1.64, "PBEsol": 1.71, "RPBE": 1.62, "optB86b-vdW": 1.6}, {"member": "Ga", "r²SCAN": 0.8, "PBEsol": 0.88, "RPBE": 0.85, "optB86b-vdW": 0.8}, {"member": "Ge", "r²SCAN": 0.8, "PBEsol": 0.8, "RPBE": 0.78, "optB86b-vdW": 0.72}, {"member": "Y", "r²SCAN": 1.71, "PBEsol": 1.88, "RPBE": 1.65, "optB86b-vdW": 1.45}, {"member": "Zr", "r²SCAN": 0.81, "PBEsol": 1.08, "RPBE": 0.78, "optB86b-vdW": 0.69}, {"member": "Nb", "r²SCAN": 1.4, "PBEsol": 1.73, "RPBE": 1.33, "optB86b-vdW": 1.33}, {"member": "Mo", "r²SCAN": 2.52, "PBEsol": 2.77, "RPBE": 2.31, "optB86b-vdW": 2.34}, {"member": "Ru", "r²SCAN": 3.61, "PBEsol": 3.79, "RPBE": 3.35, "optB86b-vdW": 3.43}, {"member": "Rh", "r²SCAN": 3.18, "PBEsol": 3.26, "RPBE": 2.96, "optB86b-vdW": 3.03}, {"member": "Pd", "r²SCAN": 3.06, "PBEsol": 3.01, "RPBE": 2.84, "optB86b-vdW": 2.87}, {"member": "Ag", "r²SCAN": 3.61, "PBEsol": 3.49, "RPBE": 3.42, "optB86b-vdW": 3.37}, {"member": "Cd", "r²SCAN": 2.81, "PBEsol": 2.81, "RPBE": 2.79, "optB86b-vdW": 2.66}, {"member": "In", "r²SCAN": 1.89, "PBEsol": 2.02, "RPBE": 2.03, "optB86b-vdW": 1.9}, {"member": "Sn", "r²SCAN": 1.37, "PBEsol": 1.51, "RPBE": 1.43, "optB86b-vdW": 1.37}, {"member": "Sb", "r²SCAN": 1.43, "PBEsol": 1.53, "RPBE": 1.44, "optB86b-vdW": 1.38}, {"member": "La", "note": "Its own record lists a doubt.", "r²SCAN": 3.1, "PBEsol": 3.24, "RPBE": 2.86, "optB86b-vdW": 2.7}, {"member": "Hf", "r²SCAN": 0.6, "PBEsol": 0.89, "RPBE": 0.62, "optB86b-vdW": 0.52}, {"member": "Ta", "r²SCAN": 1.19, "PBEsol": 1.51, "RPBE": 1.12, "optB86b-vdW": 1.12}, {"member": "W", "r²SCAN": 2.51, "PBEsol": 2.74, "RPBE": 2.28, "optB86b-vdW": 2.31}, {"member": "Re", "r²SCAN": 3.15, "PBEsol": 3.44, "RPBE": 2.91, "optB86b-vdW": 2.96}, {"member": "Os", "r²SCAN": 3.92, "PBEsol": 4.17, "RPBE": 3.59, "optB86b-vdW": 3.65}, {"member": "Pt", "r²SCAN": 3.0, "PBEsol": 3.0, "RPBE": 2.78, "optB86b-vdW": 2.83}, {"member": "Au", "r²SCAN": 3.44, "PBEsol": 3.32, "RPBE": 3.22, "optB86b-vdW": 3.2}, {"member": "Bi", "r²SCAN": 2.89, "PBEsol": 2.91, "RPBE": 2.82, "optB86b-vdW": 2.68}], "agreement": {"margin": 0.05, "all methods": {"on_each_member's_sign": {"agree": 39, "disagree": 0}, "on_each_pair's_order": {"agree": 668, "disagree": 29, "too_close_to_tell": 44}}, "PBEsol against r²SCAN": {"on_each_member's_sign": {"agree": 39, "disagree": 0}, "on_each_pair's_order": {"agree": 686, "disagree": 15, "too_close_to_tell": 40}, "mean_difference": 0.168, "mean_absolute_difference_as_percent_of_the_mean_size": 8.1, "mean_absolute_difference_in_changes_between_members_as_percent_of_their_mean_size": 14.1}, "RPBE against r²SCAN": {"on_each_member's_sign": {"agree": 39, "disagree": 0}, "on_each_pair's_order": {"agree": 702, "disagree": 3, "too_close_to_tell": 36}, "mean_difference": -0.0769, "mean_absolute_difference_as_percent_of_the_mean_size": 4.8, "mean_absolute_difference_in_changes_between_members_as_percent_of_their_mean_size": 10.4}, "optB86b-vdW against r²SCAN": {"on_each_member's_sign": {"agree": 39, "disagree": 0}, "on_each_pair's_order": {"agree": 696, "disagree": 13, "too_close_to_tell": 32}, "mean_difference": -0.106, "mean_absolute_difference_as_percent_of_the_mean_size": 6.5, "mean_absolute_difference_in_changes_between_members_as_percent_of_their_mean_size": 12.4}}}, {"quantity": "the migration barrier of the guest and a vacancy as a pair, along the easiest direction, in eV", "methods_and_checks": ["Calculated in the DFT code at 0 K, at r²SCAN's structures, which began from a learned potential's search. The other methods are single points. In compounds, activation energies were on average 51% off the measured ones, and 9 of 10 were too high. That misses our mark for the values."], "members": [{"member": "Li", "r²SCAN": 0.83, "PBEsol": 0.81, "RPBE": 0.78, "optB86b-vdW": 0.78}, {"member": "Be", "r²SCAN": 0.8, "PBEsol": 0.81, "RPBE": 0.74, "optB86b-vdW": 0.81}, {"member": "Na", "note": "A host atom's hop limits the path, and atoms can take wrong sites well under its top. Cycles with two host atoms on wrong sites weren't tried, so the barrier is an upper bound. Its own record lists a doubt.", "r²SCAN": 1.91, "PBEsol": 1.85, "RPBE": 1.82, "optB86b-vdW": 1.97}, {"member": "Mg", "note": "A host atom's hop limits the path, and atoms can take wrong sites well under its top. Cycles with two host atoms on wrong sites weren't tried, so the barrier is an upper bound. Its own record lists a doubt.", "r²SCAN": 1.29, "PBEsol": 1.29, "RPBE": 1.22, "optB86b-vdW": 1.25}, {"member": "Al", "r²SCAN": 1.14, "PBEsol": 1.14, "RPBE": 1.05, "optB86b-vdW": 1.14}, {"member": "Si (the host's own)", "r²SCAN": 1.19, "PBEsol": 1.17, "RPBE": 1.07, "optB86b-vdW": 1.14}, {"member": "K", "note": "A host atom's hop limits the path, and atoms can take wrong sites well under its top. Cycles with two host atoms on wrong sites weren't tried, so the barrier is an upper bound. Its own record lists a doubt.", "r²SCAN": 2.62, "PBEsol": 2.57, "RPBE": 2.39, "optB86b-vdW": 2.61}, {"member": "Ca", "note": "A host atom's hop limits the path, and atoms can take wrong sites well under its top. Cycles with two host atoms on wrong sites weren't tried, so the barrier is an upper bound. Its own record lists a doubt.", "r²SCAN": 2.14, "PBEsol": 2.13, "RPBE": 1.98, "optB86b-vdW": 2.17}, {"member": "Co", "note": "A host atom's hop limits the path, and atoms can take wrong sites well under its top. Cycles with two host atoms on wrong sites weren't tried, so the barrier is an upper bound. Its own record lists a doubt.", "r²SCAN": 0.82, "PBEsol": 0.61, "RPBE": 0.65, "optB86b-vdW": 0.65}, {"member": "Ni", "note": "A host atom's hop limits the path, and atoms can take wrong sites well under its top. Cycles with two host atoms on wrong sites weren't tried, so the barrier is an upper bound. Its own record lists a doubt.", "r²SCAN": 0.61, "PBEsol": 0.52, "RPBE": 0.52, "optB86b-vdW": 0.54}, {"member": "Cu", "r²SCAN": 0.72, "PBEsol": 0.68, "RPBE": 0.68, "optB86b-vdW": 0.69}, {"member": "Zn", "r²SCAN": 1.0, "PBEsol": 0.98, "RPBE": 0.94, "optB86b-vdW": 0.97}, {"member": "Ga", "r²SCAN": 1.17, "PBEsol": 1.16, "RPBE": 1.1, "optB86b-vdW": 1.14}, {"member": "Ge", "r²SCAN": 1.33, "PBEsol": 1.32, "RPBE": 1.25, "optB86b-vdW": 1.31}, {"member": "Rh", "note": "A host atom's hop limits the path, and atoms can take wrong sites well under its top. Cycles with two host atoms on wrong sites weren't tried, so the barrier is an upper bound. Its own record lists a doubt.", "r²SCAN": 0.79, "PBEsol": 0.93, "RPBE": 0.77, "optB86b-vdW": 0.9}, {"member": "Pd", "note": "A host atom's hop limits the path, and atoms can take wrong sites well under its top. Cycles with two host atoms on wrong sites weren't tried, so the barrier is an upper bound. Its own record lists a doubt.", "r²SCAN": 0.81, "PBEsol": 0.76, "RPBE": 0.75, "optB86b-vdW": 0.77}, {"member": "Ag", "r²SCAN": 1.12, "PBEsol": 1.07, "RPBE": 1.06, "optB86b-vdW": 1.07}, {"member": "Cd", "note": "A host atom's hop limits the path, and atoms can take wrong sites well under its top. Cycles with two host atoms on wrong sites weren't tried, so the barrier is an upper bound. Its own record lists a doubt.", "r²SCAN": 1.44, "PBEsol": 1.4, "RPBE": 1.37, "optB86b-vdW": 1.39}, {"member": "In", "note": "A host atom's hop limits the path, and atoms can take wrong sites well under its top. Cycles with two host atoms on wrong sites weren't tried, so the barrier is an upper bound. Its own record lists a doubt.", "r²SCAN": 1.46, "PBEsol": 1.53, "RPBE": 1.39, "optB86b-vdW": 1.45}, {"member": "Sn", "note": "A host atom's hop limits the path, and atoms can take wrong sites well under its top. Cycles with two host atoms on wrong sites weren't tried, so the barrier is an upper bound. Its own record lists a doubt.", "r²SCAN": 1.49, "PBEsol": 1.57, "RPBE": 1.38, "optB86b-vdW": 1.43}, {"member": "Sb", "note": "A host atom's hop limits the path, and atoms can take wrong sites well under its top. Cycles with two host atoms on wrong sites weren't tried, so the barrier is an upper bound. Its own record lists a doubt.", "r²SCAN": 1.52, "PBEsol": 1.59, "RPBE": 1.41, "optB86b-vdW": 1.47}, {"member": "La", "note": "A host atom's hop limits the path, and atoms can take wrong sites well under its top. Cycles with two host atoms on wrong sites weren't tried, so the barrier is an upper bound. Its own record lists a doubt.", "r²SCAN": 2.31, "PBEsol": 2.31, "RPBE": 2.12, "optB86b-vdW": 2.27}, {"member": "Pt", "note": "A host atom's hop limits the path, and atoms can take wrong sites well under its top. Cycles with two host atoms on wrong sites weren't tried, so the barrier is an upper bound. Its own record lists a doubt.", "r²SCAN": 0.79, "PBEsol": 0.75, "RPBE": 0.72, "optB86b-vdW": 0.76}, {"member": "Au", "r²SCAN": 1.07, "PBEsol": 1.03, "RPBE": 1.0, "optB86b-vdW": 1.03}, {"member": "Bi", "note": "A host atom's hop limits the path, and atoms can take wrong sites well under its top. Cycles with two host atoms on wrong sites weren't tried, so the barrier is an upper bound. Its own record lists a doubt.", "r²SCAN": 1.58, "PBEsol": 1.62, "RPBE": 1.49, "optB86b-vdW": 1.55}], "agreement": {"margin": 0.05, "all methods": {"on_each_member's_sign": {"agree": 25, "disagree": 0}, "on_each_pair's_order": {"agree": 264, "disagree": 1, "too_close_to_tell": 35}}, "PBEsol against r²SCAN": {"on_each_member's_sign": {"agree": 25, "disagree": 0}, "on_each_pair's_order": {"agree": 269, "disagree": 1, "too_close_to_tell": 30}, "mean_difference": -0.014, "mean_absolute_difference_as_percent_of_the_mean_size": 3.7, "mean_absolute_difference_in_changes_between_members_as_percent_of_their_mean_size": 11.9}, "RPBE against r²SCAN": {"on_each_member's_sign": {"agree": 25, "disagree": 0}, "on_each_pair's_order": {"agree": 268, "disagree": 0, "too_close_to_tell": 32}, "mean_difference": -0.092, "mean_absolute_difference_as_percent_of_the_mean_size": 7.2, "mean_absolute_difference_in_changes_between_members_as_percent_of_their_mean_size": 8.9}, "optB86b-vdW against r²SCAN": {"on_each_member's_sign": {"agree": 25, "disagree": 0}, "on_each_pair's_order": {"agree": 272, "disagree": 0, "too_close_to_tell": 28}, "mean_difference": -0.0276, "mean_absolute_difference_as_percent_of_the_mean_size": 3.5, "mean_absolute_difference_in_changes_between_members_as_percent_of_their_mean_size": 8.6}}}, {"quantity": "the activation energy at a fixed concentration of vacancies, in eV", "methods_and_checks": ["Calculated in the DFT code at 0 K, at r²SCAN's structures, which began from a learned potential's search. The other methods are single points. In compounds, activation energies were on average 51% off the measured ones, and 9 of 10 were too high. That misses our mark for the values."], "members": [{"member": "Li", "r²SCAN": 0.64, "PBEsol": 0.72, "RPBE": 0.56, "optB86b-vdW": 0.61}, {"member": "Be", "r²SCAN": 0.72, "PBEsol": 0.79, "RPBE": 0.63, "optB86b-vdW": 0.69}, {"member": "Na", "note": "A host atom's hop limits the path, and atoms can take wrong sites well under its top. Cycles with two host atoms on wrong sites weren't tried, so the barrier is an upper bound. Its own record lists a doubt.", "r²SCAN": 0.81, "PBEsol": 0.9, "RPBE": 0.72, "optB86b-vdW": 0.82}, {"member": "Mg", "note": "A host atom's hop limits the path, and atoms can take wrong sites well under its top. Cycles with two host atoms on wrong sites weren't tried, so the barrier is an upper bound. Its own record lists a doubt.", "r²SCAN": 0.97, "PBEsol": 1.04, "RPBE": 0.9, "optB86b-vdW": 0.96}, {"member": "Al", "r²SCAN": 1.04, "PBEsol": 1.07, "RPBE": 0.95, "optB86b-vdW": 1.02}, {"member": "K", "note": "A host atom's hop limits the path, and atoms can take wrong sites well under its top. Cycles with two host atoms on wrong sites weren't tried, so the barrier is an upper bound. Its own record lists a doubt.", "r²SCAN": 0.24, "PBEsol": 0.39, "RPBE": 0.15, "optB86b-vdW": 0.29}, {"member": "Ca", "note": "A host atom's hop limits the path, and atoms can take wrong sites well under its top. Cycles with two host atoms on wrong sites weren't tried, so the barrier is an upper bound. Its own record lists a doubt.", "r²SCAN": 0.39, "PBEsol": 0.55, "RPBE": 0.32, "optB86b-vdW": 0.44}, {"member": "Co", "note": "A host atom's hop limits the path, and atoms can take wrong sites well under its top. Cycles with two host atoms on wrong sites weren't tried, so the barrier is an upper bound. Its own record lists a doubt.", "r²SCAN": 0.51, "PBEsol": 0.44, "RPBE": 0.36, "optB86b-vdW": 0.38}, {"member": "Ni", "note": "A host atom's hop limits the path, and atoms can take wrong sites well under its top. Cycles with two host atoms on wrong sites weren't tried, so the barrier is an upper bound. Its own record lists a doubt.", "r²SCAN": 0.44, "PBEsol": 0.37, "RPBE": 0.25, "optB86b-vdW": 0.29}, {"member": "Cu", "r²SCAN": 0.44, "PBEsol": 0.54, "RPBE": 0.39, "optB86b-vdW": 0.46}, {"member": "Zn", "r²SCAN": 0.77, "PBEsol": 0.84, "RPBE": 0.71, "optB86b-vdW": 0.77}, {"member": "Ga", "r²SCAN": 1.02, "PBEsol": 1.07, "RPBE": 0.94, "optB86b-vdW": 1.01}, {"member": "Ge", "r²SCAN": 1.23, "PBEsol": 1.23, "RPBE": 1.13, "optB86b-vdW": 1.2}, {"member": "Rh", "note": "A host atom's hop limits the path, and atoms can take wrong sites well under its top. Cycles with two host atoms on wrong sites weren't tried, so the barrier is an upper bound. Its own record lists a doubt.", "PBEsol": 0.34, "RPBE": 0.22, "optB86b-vdW": 0.3}, {"member": "Pd", "note": "A host atom's hop limits the path, and atoms can take wrong sites well under its top. Cycles with two host atoms on wrong sites weren't tried, so the barrier is an upper bound. Its own record lists a doubt.", "r²SCAN": 0.31, "PBEsol": 0.43, "RPBE": 0.27, "optB86b-vdW": 0.34}, {"member": "Ag", "r²SCAN": 0.56, "PBEsol": 0.68, "RPBE": 0.52, "optB86b-vdW": 0.59}, {"member": "Cd", "note": "A host atom's hop limits the path, and atoms can take wrong sites well under its top. Cycles with two host atoms on wrong sites weren't tried, so the barrier is an upper bound. Its own record lists a doubt.", "r²SCAN": 0.93, "PBEsol": 1.03, "RPBE": 0.87, "optB86b-vdW": 0.95}, {"member": "In", "note": "A host atom's hop limits the path, and atoms can take wrong sites well under its top. Cycles with two host atoms on wrong sites weren't tried, so the barrier is an upper bound. Its own record lists a doubt.", "r²SCAN": 1.04, "PBEsol": 1.19, "RPBE": 0.96, "optB86b-vdW": 1.05}, {"member": "Sn", "note": "A host atom's hop limits the path, and atoms can take wrong sites well under its top. Cycles with two host atoms on wrong sites weren't tried, so the barrier is an upper bound. Its own record lists a doubt.", "r²SCAN": 1.09, "PBEsol": 1.21, "RPBE": 0.98, "optB86b-vdW": 1.05}, {"member": "Sb", "note": "A host atom's hop limits the path, and atoms can take wrong sites well under its top. Cycles with two host atoms on wrong sites weren't tried, so the barrier is an upper bound. Its own record lists a doubt.", "r²SCAN": 1.05, "PBEsol": 1.12, "RPBE": 0.96, "optB86b-vdW": 1.03}, {"member": "La", "note": "A host atom's hop limits the path, and atoms can take wrong sites well under its top. Cycles with two host atoms on wrong sites weren't tried, so the barrier is an upper bound. Its own record lists a doubt.", "r²SCAN": -0.39, "PBEsol": -0.29, "RPBE": -0.35, "optB86b-vdW": -0.35}, {"member": "Pt", "note": "A host atom's hop limits the path, and atoms can take wrong sites well under its top. Cycles with two host atoms on wrong sites weren't tried, so the barrier is an upper bound. Its own record lists a doubt.", "PBEsol": 0.39, "RPBE": 0.23, "optB86b-vdW": 0.31}, {"member": "Au", "r²SCAN": 0.46, "PBEsol": 0.59, "RPBE": 0.42, "optB86b-vdW": 0.5}, {"member": "Bi", "note": "A host atom's hop limits the path, and atoms can take wrong sites well under its top. Cycles with two host atoms on wrong sites weren't tried, so the barrier is an upper bound. Its own record lists a doubt.", "r²SCAN": 0.86, "PBEsol": 0.92, "RPBE": 0.81, "optB86b-vdW": 0.89}]}, {"quantity": "the binding energy of the lowest pair of the guest and a vacancy, positive where they attract, in eV", "methods_and_checks": ["Calculated in the DFT code at 0 K, at r²SCAN's structures, which began from a learned potential's search. The other methods are single points. In compounds, activation energies were on average 51% off the measured ones, and 9 of 10 were too high. That misses our mark for the values."], "members": [{"member": "Li", "r²SCAN": 0.2, "PBEsol": 0.1, "RPBE": 0.22, "optB86b-vdW": 0.17}, {"member": "Be", "r²SCAN": 0.08, "PBEsol": 0.02, "RPBE": 0.1, "optB86b-vdW": 0.11}, {"member": "Na", "note": "A host atom's hop limits the path, and atoms can take wrong sites well under its top. Cycles with two host atoms on wrong sites weren't tried, so the barrier is an upper bound. Its own record lists a doubt.", "r²SCAN": 1.1, "PBEsol": 0.96, "RPBE": 1.11, "optB86b-vdW": 1.16}, {"member": "Mg", "note": "A host atom's hop limits the path, and atoms can take wrong sites well under its top. Cycles with two host atoms on wrong sites weren't tried, so the barrier is an upper bound. Its own record lists a doubt.", "r²SCAN": 0.33, "PBEsol": 0.25, "RPBE": 0.32, "optB86b-vdW": 0.28}, {"member": "Al", "r²SCAN": 0.1, "PBEsol": 0.07, "RPBE": 0.1, "optB86b-vdW": 0.12}, {"member": "K", "note": "A host atom's hop limits the path, and atoms can take wrong sites well under its top. Cycles with two host atoms on wrong sites weren't tried, so the barrier is an upper bound. Its own record lists a doubt.", "r²SCAN": 2.37, "PBEsol": 2.18, "RPBE": 2.24, "optB86b-vdW": 2.32}, {"member": "Ca", "note": "A host atom's hop limits the path, and atoms can take wrong sites well under its top. Cycles with two host atoms on wrong sites weren't tried, so the barrier is an upper bound. Its own record lists a doubt.", "r²SCAN": 1.75, "PBEsol": 1.58, "RPBE": 1.66, "optB86b-vdW": 1.73}, {"member": "Co", "note": "A host atom's hop limits the path, and atoms can take wrong sites well under its top. Cycles with two host atoms on wrong sites weren't tried, so the barrier is an upper bound. Its own record lists a doubt.", "r²SCAN": 0.31, "PBEsol": 0.17, "RPBE": 0.29}, {"member": "Ni", "note": "A host atom's hop limits the path, and atoms can take wrong sites well under its top. Cycles with two host atoms on wrong sites weren't tried, so the barrier is an upper bound. Its own record lists a doubt.", "r²SCAN": 0.17, "PBEsol": 0.16, "RPBE": 0.27, "optB86b-vdW": 0.25}, {"member": "Cu", "r²SCAN": 0.27, "PBEsol": 0.13, "RPBE": 0.28, "optB86b-vdW": 0.24}, {"member": "Zn", "r²SCAN": 0.23, "PBEsol": 0.13, "RPBE": 0.24, "optB86b-vdW": 0.19}, {"member": "Ga", "r²SCAN": 0.15, "PBEsol": 0.09, "RPBE": 0.15, "optB86b-vdW": 0.13}, {"member": "Ge", "r²SCAN": 0.1, "PBEsol": 0.09, "RPBE": 0.12, "optB86b-vdW": 0.11}, {"member": "Rh", "note": "A host atom's hop limits the path, and atoms can take wrong sites well under its top. Cycles with two host atoms on wrong sites weren't tried, so the barrier is an upper bound. Its own record lists a doubt.", "PBEsol": 0.58, "RPBE": 0.55, "optB86b-vdW": 0.6}, {"member": "Pd", "note": "A host atom's hop limits the path, and atoms can take wrong sites well under its top. Cycles with two host atoms on wrong sites weren't tried, so the barrier is an upper bound. Its own record lists a doubt.", "r²SCAN": 0.51, "PBEsol": 0.33, "RPBE": 0.48, "optB86b-vdW": 0.43}, {"member": "Ag", "r²SCAN": 0.56, "PBEsol": 0.39, "RPBE": 0.54, "optB86b-vdW": 0.47}, {"member": "Cd", "note": "A host atom's hop limits the path, and atoms can take wrong sites well under its top. Cycles with two host atoms on wrong sites weren't tried, so the barrier is an upper bound. Its own record lists a doubt.", "r²SCAN": 0.51, "PBEsol": 0.37, "RPBE": 0.5, "optB86b-vdW": 0.44}, {"member": "In", "note": "A host atom's hop limits the path, and atoms can take wrong sites well under its top. Cycles with two host atoms on wrong sites weren't tried, so the barrier is an upper bound. Its own record lists a doubt.", "r²SCAN": 0.42, "PBEsol": 0.34, "RPBE": 0.43, "optB86b-vdW": 0.4}, {"member": "Sn", "note": "A host atom's hop limits the path, and atoms can take wrong sites well under its top. Cycles with two host atoms on wrong sites weren't tried, so the barrier is an upper bound. Its own record lists a doubt.", "r²SCAN": 0.4, "PBEsol": 0.36, "RPBE": 0.4, "optB86b-vdW": 0.38}, {"member": "Sb", "note": "A host atom's hop limits the path, and atoms can take wrong sites well under its top. Cycles with two host atoms on wrong sites weren't tried, so the barrier is an upper bound. Its own record lists a doubt.", "r²SCAN": 0.47, "PBEsol": 0.47, "RPBE": 0.45, "optB86b-vdW": 0.44}, {"member": "La", "note": "A host atom's hop limits the path, and atoms can take wrong sites well under its top. Cycles with two host atoms on wrong sites weren't tried, so the barrier is an upper bound. Its own record lists a doubt.", "r²SCAN": 2.7, "PBEsol": 2.6, "RPBE": 2.47, "optB86b-vdW": 2.62}, {"member": "Pt", "note": "A host atom's hop limits the path, and atoms can take wrong sites well under its top. Cycles with two host atoms on wrong sites weren't tried, so the barrier is an upper bound. Its own record lists a doubt.", "r²SCAN": 0.52, "PBEsol": 0.36, "RPBE": 0.49, "optB86b-vdW": 0.45}, {"member": "Au", "r²SCAN": 0.62, "PBEsol": 0.43, "RPBE": 0.58}, {"member": "Bi", "note": "A host atom's hop limits the path, and atoms can take wrong sites well under its top. Cycles with two host atoms on wrong sites weren't tried, so the barrier is an upper bound. Its own record lists a doubt.", "r²SCAN": 0.71, "PBEsol": 0.69, "RPBE": 0.68, "optB86b-vdW": 0.66}]}]}